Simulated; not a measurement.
{"formula": "Li2NiO2", "space_group": "P-3m1", "property": "magnetic ordering temperature, exchange couplings and magnons", "method": {"name": "r²SCAN+U (U = 2.4 eV on Ni) fit to collinear orders' energies, with a classical Monte Carlo", "program": "The DFT code and UppASD 6.0.2", "known_error": "On oxides and fluorides with a U it was mostly too low, and came within a quarter of the measured ordering temperature for 7 of 9 in our first test but only 1 of 11 in a second, where it gave 0.1 to 2 times the measured one, and it was far too high for a ferromagnetic iodide."}, "notes": ["The couplings are from the energies of collinear orders, with the relaxed crystal held. 20 runs were made, in cells of up to 20 atoms. The k-meshes have 50 to 144 points.", "The magnons are from linear spin-wave theory without anisotropy.", "The Curie–Weiss temperature is much rougher than an ordering temperature, and can have the wrong sign where couplings compete.", "A coupling's neighbours are the number of such pairs that an atom of its first site has, on average.", "With the same couplings, quantum spins S would have mean-field and Curie–Weiss temperatures (S + 1)/S times as large as these classical ones.", "With a U the couplings and magnons may still be too strong. Classical spins order too low, which can hide that in the temperature.", "The remaining notes are on the crystal's structure and ground state.", "In our tests on oxides of divalent Mn or Ni, the gap in r²SCAN with a U was mostly too narrow, by up to 1.8 eV.", "r²SCAN+U can choose the wrong magnetic order, or give one to a crystal that really has none."], "values": {"neel_temperature_K": 45, "mean_field_temperature_K": 71, "curie_weiss_temperature_K": 65, "model_keeps_the_order": true, "magnon_bandwidth_meV": 27, "fastest_magnon_speed_km_per_s": 1.3, "slowest_magnon_speed_km_per_s": 0.61, "mean_spins_with_what_they_induce_μB": {"Ni": 2.0}, "chief_couplings": [{"pair": "Ni–Ni", "distance_Å": 3.09, "neighbours": 6, "spins": "parallel", "J_meV": 3.0}, {"pair": "Ni–Ni", "distance_Å": 5.03, "neighbours": 2, "spins": "opposed", "J_meV": -0.01}, {"pair": "Ni–Ni", "distance_Å": 5.35, "neighbours": 6, "spins": "parallel", "J_meV": -0.02}, {"pair": "Ni–Ni", "distance_Å": 5.9, "neighbours": 12, "spins": "opposed", "J_meV": 0.02}, {"pair": "Ni–Ni", "distance_Å": 6.18, "neighbours": 6, "spins": "parallel", "J_meV": -0.04}, {"pair": "Ni–Ni", "distance_Å": 7.34, "neighbours": 6, "spins": "opposed", "J_meV": -0.17}, {"pair": "Ni–Ni", "distance_Å": 7.34, "neighbours": 6, "spins": "opposed", "J_meV": -0.01}]}, "structure": {"cell": {"a": 3.089, "c": 5.026}, "sites": [["Li", "2d", "1/3", "2/3", 0.3582], ["Ni", "1a", 0, 0, 0], ["O", "2d", "1/3", "2/3", 0.7652]], "relaxed_in": "r²SCAN+U (U = 2.4 eV on Ni)", "starting_structure": "a calculated one from the Materials Project"}, "ground_state": {"method": "r²SCAN+U", "program": "dft", "energy_above_hull_meV_per_atom": 0, "magnetic_order": "antiferromagnetic"}, "notes_on_the_results": {"notes": ["They are fitted to E = −Σ J e·e over pairs of unit vectors, so a positive J favours parallel spins. There are 7 couplings, out to 7.3 Å, which take in those of longer bonds. The fit misses the energies by 0.00 meV per spin, where those energies span 12 meV per spin.", "All of one atom's couplings add up to: Ni +18.4 meV. In such a sum each counts as positive where it favours this order. In the model, parallel spins lie 0.80 meV per spin above this order, with the structure held.", "In the model this order is stable against every small turn, so no spiral, canting or other order lies lower."]}, "run_times": {"this_property": ["r²SCAN+U single point, 20 runs (spin-polarised): from 7 s (10 atoms, 108 k-points) to 42 s (20 atoms, 50 k-points) on 4 vCPUs (AMD EPYC), summing to 7.5 min.", "UppASD, classical Heisenberg Monte Carlo temperature scan with the model's ground state and spin waves (2 spins and 44 couplings per cell, supercells of some thousands of spins): 40 s on 16 vCPUs (AMD EPYC).", "Together these used 41 vCPU-minutes."]}}